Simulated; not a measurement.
{"formula": "Zr3Mn7Fe2", "space_group": "R-3m", "property": "a calculation that gave no result", "of": {"calculation": "magnetocrystalline anisotropy", "settings": {"functional": "r2SCAN", "self-consistent": false}}, "method": {"name": "magnetocrystalline anisotropy, for the crystal as relaxed in r²SCAN", "program": "dft"}, "notes": ["The remaining notes are on the crystal's structure and ground state.", "r²SCAN puts the magnetic metals Cr, Fe and Co too low in energy beside many of their compounds, so one that has been made can seem unstable, most of all where that element is among its competing phases.", "A non-collinear magnetic order, of which none was calculated, may be lower.", "r²SCAN can give a metal moments that are too large, or that the real one lacks, and can choose the wrong order.", "r²SCAN's large moments on Mn made several metals' volumes over 5% too large in our tests."], "caution": "The crystal's structure or ground state is in some doubt; see the notes after the results.", "structure": {"cell": {"a": 5.072, "c": 24.721}, "sites": [["Zr", "3a", 0, 0, 0], ["Zr", "6c", 0, 0, 0.1431], ["Mn", "3b", 0, 0, 0.5], ["Mn", "18h", 0.1652, 0.8348, 0.2534], ["Fe", "6c", 0, 0, 0.3338]], "relaxed_in": "r²SCAN", "starting_structure": "a calculated one from the Alexandria database"}, "ground_state": {"method": "r²SCAN", "program": "dft", "energy_above_hull_meV_per_atom": 115, "magnetic_order": "ferrimagnetic"}, "notes_on_the_results": {"notes": ["The anisotropy is not settled, since the spins' response to spin–orbit coupling comes out unstable. An unstable response may be the method's fault, or the calculated collinear order may be no minimum.", "The remaining notes are on the crystal's structure and ground state.", "In its magnetic order, a distortion strains the crystal by up to 2.9% and shifts atoms by up to 0.07 Å, which is averaged out in the structure that is given."]}, "run_times": {"this_calculation": ["r²SCAN single point with force-theorem magnetic anisotropy, stopped by an error, 3 runs (12 atoms, 240 k-points, spin-polarised): 55 s to 2.6 min each on 16 vCPUs (AMD EPYC), summing to 4.5 min."]}}